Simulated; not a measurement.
{"formula": "Hf2Pt3Cu", "space_group": "P4mm", "property": "relaxed structure and formation energy", "method": {"name": "r²SCAN", "program": "our DFT code", "known_error": "On alloys and other crystals with few anions or none in our tests, it missed measured formation enthalpies by 0.05 eV per atom and volumes by 1.5% on average. Its competing phases and elements may have used one too. Put on one zero, their energies agreed within 0.13 meV per atom in nine of ten, but about one magnetic run in fifty ended in another state."}, "notes": ["A learned potential took the relaxation's first steps, and DFT finished it. No distortion of lower symmetry was looked for, except any that an order of spins or orbitals brings, so the crystal may be unstable against one.", "The values with spin–orbit coupling rest on a further run, with no atom moved. All the others leave it out. In our tests on six compounds, our DFT code and VASP differed by 0.01 eV per atom on average in the coupling's effect on the formation energy.", "The hull is built from a list of measured and predicted phases of these elements, in the same method. Most of those were relaxed by a learned potential and then loosely by DFT, which in a few left the potential's cell as it was.", "In our tests the cohesive energies of 22 transition metals missed by 0.4 eV per atom on average, and a compound carries its elements' errors in proportion.", "The states at the Fermi level are averaged over about 0.1 eV.", "A label such as Hf1 counts that element's sites, in the structure's order.", "The formation energy is relative to hcp Hf, fcc Pt and fcc Cu.", "Our list of phases has no other structure of this formula, so none was compared."], "structure": {"cell": {"a": 3.437, "c": 8.462}, "sites": [["Hf", "1a", 0, 0, 0], ["Hf", "1b", 0.5, 0.5, 0.4968], ["Pt", "1a", 0, 0, 0.3401], ["Pt", "1a", 0, 0, 0.676], ["Pt", "1b", 0.5, 0.5, 0.1428], ["Cu", "1b", 0.5, 0.5, 0.8252]], "relaxed_in": "r²SCAN", "before_relaxation": {"source": "a calculated one from the Open Quantum Materials Database", "space_group": "P4mm", "cell": {"a": 3.454, "c": 8.513}, "sites": [["Hf", "1a", 0, 0, 0], ["Hf", "1b", 0.5, 0.5, 0.4963], ["Pt", "1a", 0, 0, 0.3402], ["Pt", "1a", 0, 0, 0.675], ["Pt", "1b", 0.5, 0.5, 0.1424], ["Cu", "1b", 0.5, 0.5, 0.8256]]}}, "values": {"formation_energy_eV_per_atom": -0.999, "energy_above_hull_meV_per_atom": 24, "cohesive_energy_eV_per_atom": 6.61, "band_gap_eV": 0.0, "states_at_fermi_level_per_eV_per_atom": 0.28, "unenhanced_sommerfeld_coefficient_mJ_per_K2_per_mol_of_atoms": 0.67, "density_g_per_cm3": 16.71, "volume_Å3_per_atom": 16.66, "magnetic_order": "none", "formation_energy_with_spin_orbit_eV_per_atom": -0.976, "band_gap_with_spin_orbit_eV": 0.0, "states_at_fermi_level_with_spin_orbit_per_eV_per_atom": 0.29, "dimensions_of_bonding": 3, "is_polar": true, "nearest_neighbours_Å": {"Pt–Cu": 2.69, "Hf–Pt": 2.71}, "neighbours": {"Hf1": "6 Pt (4 at 2.71, 1 at 2.74 and 1 at 2.88 Å), 4 Cu at 2.85 Å and 4 Hf at 3.44 Å", "Hf2": "9 Pt (4 at 2.77, 4 at 2.86 and 1 at 3.00 Å), 1 Cu at 2.78 Å and 4 Hf at 3.44 Å", "Pt1": "5 Hf (4 at 2.77 and 1 at 2.88 Å) and 5 Pt (1 at 2.84 and 4 at 2.95 Å)", "Pt2": "4 Cu at 2.74 Å, 5 Hf (1 at 2.74 and 4 at 2.86 Å) and 1 Pt at 2.84 Å", "Pt3": "1 Cu at 2.69 Å, 5 Hf (4 at 2.71 and 1 at 3.00 Å) and 4 Pt at 2.95 Å", "Cu": "5 Pt (1 at 2.69 and 4 at 2.74 Å) and 5 Hf (1 at 2.78 and 4 at 2.85 Å)"}, "shortest_distances_of_other_pairs_Å": {"Cu–Cu": 3.44}, "lowest_mixture_of_other_formulas": [{"formula": "HfPt2Cu", "space_group": "I4/mmm", "share_of_atoms": 0.667, "formation_energy_eV_per_atom": -0.923, "structure_is_from": "OQMD"}, {"formula": "HfPt", "space_group": "Cmcm", "share_of_atoms": 0.333, "formation_energy_eV_per_atom": -1.221, "structure_is_from": "the Materials Project"}], "energy_above_that_mixture_meV_per_atom": 24}, "notes_on_the_results": {"notes": ["The relaxed crystal is itself among the listed phases, one from OQMD.", "No lower state came from starting with parallel spins."]}, "run_times": {"relaxation_and_ground_state": ["The learned potential PET-MAD, first guess at the structure, which DFT may not use (6 atoms): 17 s on 4 vCPUs (AMD EPYC).", "Our DFT code, r²SCAN single point, 5 runs (6 atoms): from 9 s (294 k-points, light settings) to 24 s (800 k-points) on 4 vCPUs (AMD EPYC), summing to 79 s.", "Our DFT code, r²SCAN relaxation (6 atoms, 384 k-points, 5 steps): 29 s on 4 vCPUs (AMD EPYC).", "Our DFT code, r²SCAN single point with band energies (6 atoms, 432 k-points, bands at 205 k-points): 31 s on 4 vCPUs (AMD EPYC).", "Our DFT code, r²SCAN single point with density of states (6 atoms, 216 k-points, 1,728-point k-mesh for the density of states): 24 s on 4 vCPUs (AMD EPYC).", "Our DFT code, r²SCAN+SOC single point with density of states (6 atoms, 216 k-points, 1,728-point k-mesh for the density of states): 29 s on 16 vCPUs (AMD EPYC).", "Together these used 20 vCPU-minutes."]}}